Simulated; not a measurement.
{"step": "Al(acac)(CH3)* → Al(CH3)* + acac*", "abbreviations": {"acac": "acetylacetonate, C5H7O2"}, "face": "IrAl(110)", "about": "Part of a network of reactions for the thermal atomic layer deposition of IrAl on itself. The slab was cut from the crystal at rev-vdW-DF2's lattice (a = 3.006 Å), and is 6.5 Å thick, with its lowest 50% of atoms held and Al and Ir outermost. In rev-vdW-DF2 it had the lowest surface energy, by only 1 to 3%, of 8 endings of 5 low-index faces that aren't polar, each in its smallest cell, at chemical potentials midway between those of the film's equilibria with its two neighbouring solids. In rev-vdW-DF2's tests of this slab with Cl, CO and an adatom, a finer k-mesh than the energies' moved an energy of adsorption by up to 0.04 eV (2.2%), a wider cell (where the site was the same) by 0.02 eV (1.0%), and more held layers by 0.08 eV (4.1%), where the percentages are of those energies' mean size.", "method": "Plane-wave PAW DFT in our DFT code. rev-vdW-DF2 made the structures and vibrations, from starts that learned potentials proposed, and r²SCAN+rVV10, optB88-vdW and RPBE are single points on those structures. optB88-vdW is close kin to rev-vdW-DF2, so their agreement shows little, and RPBE has no dispersion, so it binds large fragments too weakly. A star marks what is adsorbed. Each fragment is alone in its cell on a clean face, where a film that grows is crowded and rough. Energies are electronic, with no zero-point energy unless they say so. The slab is Al32Ir32, with its lowest 32 atoms held, in a cell of 1.02 nm² by 25 Å, with a dipole correction. Its k-mesh is 2×2 shifted for structures and 3×3 for energies, which are extrapolated from a Gaussian smearing of 0.2 eV. Each energy had a search for lower electronic states. rev-vdW-DF2's also tested for a magnet, and the other methods have spin only where it found one. Wavenumbers are with the slab held still, so by the reduced mass the stretch of a bond to one of its atoms is too low, by up to about half where that atom is much the lighter. Reactants and products are each at their lowest found, and apart, from runs that aren't among those timed here. Atoms count as bonded within 1.22 times the sum of their covalent radii plus 0.1 Å, and hollows of different stacking aren't told apart.", "search": "The learned potential PET-MAD began 32 scans, and refined the lowest, which it also tried at 24 other places. Another learned potential climbed from 32 copies of the lowest tops. DFT tried 2 of the lowest paths, and a lower one may exist. Moves between sites and conformers are taken to be faster than the step. One calculator jumped between all these structures, which is the likely cause of any warning on its trajectory's energy.", "known_errors": ["Against 15 barriers of small molecules on Ru, Rh, Ir and NiAl, derived from measurements (three are those of functionals that match molecular beams, one of them RPBE), the mean absolute error was 0.41 eV (46% of the mean size) in rev-vdW-DF2, 0.50 (55%) in r²SCAN+rVV10, 0.35 (39%) in optB88-vdW and 0.16 (18%) in RPBE. On average rev-vdW-DF2 put the 7 from the gas 0.56 eV (77%) too low, the 5 splittings on the surface 0.29 eV (31%) too low and the 3 recombinations 0.28 eV (22%) too high. In rev-vdW-DF2, 29 differences between them of over 0.2 eV (0.87 on average) were 58% off, and 86% had the right sign. So rev-vdW-DF2 missed our pass mark (0.2 eV and 25%, with differences under 50% off and 85% right in sign). RPBE met it. Trends between faces are barely tested. No measured case had a halogen, a precursor or a large ligand, or was on Mo or a silicide.", "In all 26 whole reactions that were checked against tabulated enthalpies (of metal halides, carbonyls and RuO₄), all four methods put the way from the gaseous precursor to the film too far uphill, by a mean 1.6 to 1.9 eV a molecule (47% to 57% of the mean size). Their spread doesn't show this error, and how it's shared among the steps is unknown.", "A random 162 steps were searched again on PET-MAD alone, about three times as hard and from another seed. In rev-vdW-DF2 its top was over 0.1 eV lower (about 14% of a typical barrier) in 24, and that much higher in 11. Only 10 of the lower ones were converged saddles that lead to the products, and those were at most 0.5 eV lower.", "As a test of the program alone, VASP made r²SCAN+rVV10 single points on the same structures for 1099 steps of smaller fragments without spin. Its barriers differed from our DFT code's by a mean 0.004 eV (0.6% of their mean size), and by at most 0.03."], "outcome": "The top is a saddle that was converged on DFT's forces, with a negative curvature along its mode. DFT relaxations from its two sides gave the structures before and after it. Those could stop at 0.05 eV/Å, so either may be a shelf and no true minimum. It's the highest point of a path of several stages, not all of which DFT followed.", "top_above_the_reactants_eV": {"rev-vdW-DF2": 1.33, "r²SCAN+rVV10": 1.52, "optB88-vdW": 1.22, "RPBE": 1.31, "range": "0.30 eV, 22% of their mean size (0.30 eV without RPBE)"}, "reaction_energy_eV": {"rev-vdW-DF2": 0.83, "r²SCAN+rVV10": 0.84, "optB88-vdW": 0.92, "RPBE": 0.57, "range": "0.35 eV, 44% of their mean size (0.09 eV without RPBE)", "signs": "agree"}, "rates": {"about": "By transition-state theory, at kT/h over the highest in free energy of the top and the two sides, with no tunnelling, diffusion or count of equivalent paths. Where two fragments meet, a constant is per site, and is to be multiplied by both coverages. The adsorbate's atoms vibrate harmonically on a rigid slab, with imaginary modes and those under 50 cm⁻¹ raised to that, which understates the entropy of what is loosely bound.", "°C": [200, 300, 400], "forward": {"rev-vdW-DF2_zero_point_change_to_the_top_eV": -0.04, "rev-vdW-DF2_prefactor_over_the_top_at_300_°C_per_s": "1.3e+13", "log10_rate_constant_per_s": {"rev-vdW-DF2": [-0.7, 1.8, 3.5], "r²SCAN+rVV10": [-2.7, 0.1, 2.1], "optB88-vdW": [0.5, 2.7, 4.3], "RPBE": [-0.5, 2.0, 3.7], "range": [3.2, 2.6, 2.2], "range_without_RPBE": [3.2, 2.6, 2.2]}}, "backward": {"rev-vdW-DF2_zero_point_change_to_the_top_eV": -0.01, "rev-vdW-DF2_prefactor_over_the_top_at_300_°C_per_s": "3.5e+11", "log10_rate_constant_per_s": {"rev-vdW-DF2": [6.4, 7.2, 7.9], "r²SCAN+rVV10": [4.4, 5.6, 6.5], "optB88-vdW": [8.4, 8.9, 9.3], "RPBE": [3.8, 5.1, 6.0], "range": [4.6, 3.8, 3.3], "range_without_RPBE": [4.0, 3.3, 2.8]}}}, "in_rev-vdW-DF2": {"apart": {"Al(acac)(CH3)*": "Al to 2 Al and 1 Ir; C to 1 Ir (×3); O to 1 Al (×2)", "Al(CH3)*": "Al to 2 Al and 2 Ir", "acac*": "C to 1 Ir (×2); O to 1 Al and 1 Ir; O to 1 Al"}, "along_the_path": {"before": {"eV_against_the_top_on_the_structures_mesh": -0.1, "parting_Al1–O19_Å": 2.17, "bonded": "Al to 2 Al and 2 Ir; C to 1 Ir (×3); O to 2 Al; O to 1 Al"}, "top": {"eV_against_the_top_on_the_structures_mesh": 0.0, "parting_Al1–O19_Å": 2.77, "bonded": "Al to 2 Al and 2 Ir; C to 1 Ir (×3); O to 2 Al; O to 1 Al"}, "after": {"eV_against_the_top_on_the_structures_mesh": -0.04, "parting_Al1–O19_Å": 3.0, "bonded": "Al to 2 Al and 2 Ir; C to 1 Ir (×3); O to 2 Al; O to 1 Al"}}, "at_the_top": {"bonds_to_the_slab_Å": {"Al1–Ir(s)": [2.47, 2.49], "Al1–Al(s)": [2.86, 2.98], "C10–Ir(s)": [2.12], "O11–Al(s)": [1.86, 2.01], "C12–Ir(s)": [2.49], "C14–Ir(s)": [2.21], "O19–Al(s)": [1.8]}, "own_bonds_Å": {"Al1–C2": 1.96, "C6–C10": 1.52, "C10–O11": 1.44, "C10–C12": 1.46, "C12–C14": 1.46, "C14–C15": 1.52, "C14–O19": 1.4}, "bader_charge_e": -0.64, "bader_charges_e": {"Al1": 1.97, "C2": -0.72, "C6": 0.04, "C10": 0.33, "O11": -1.39, "C12": -0.1, "C14": 0.44, "C15": 0.04, "O19": -1.33}, "work_function_eV": {"clean": 5.22, "with_it": 4.43}, "d_band_centre_of_the_bonded_atoms_when_clean_eV": -1.69, "largest_move_of_a_slab_atom_Å": 1.38, "wavenumbers_cm-1": "32 69 79 93 141 178 182 192 196 210 252 255 263 268 272 288 345 384 463 490 531 584 623 640 652 692 753 813 918 940 991 1013 1025 1031 1127 1169 1189 1220 1347 1350 1370 1391 1392 1420 1420 1424 1428 2910 2911 2930 2982 2993 3007 3013 3015 3024 3038", "structure_Å": "Al1 0.00 0.00 1.81; C2 -0.05 0.13 3.76; H3 -0.74 -0.61 4.20; H4 -0.37 1.13 4.09; H5 0.95 -0.05 4.17; C6 0.26 -6.74 2.89; H7 1.18 -7.33 2.97; H8 0.02 -6.30 3.87; H9 -0.56 -7.43 2.61; C10 0.41 -5.63 1.87; O11 -0.83 -4.91 1.74; C12 1.64 -4.87 1.92; H13 2.48 -5.44 2.35; C14 1.83 -3.42 1.98; C15 2.88 -2.93 2.97; H16 3.79 -3.54 2.92; H17 2.46 -2.99 3.99; H18 3.15 -1.89 2.75; O19 0.66 -2.67 2.11; Al(s) -1.84 1.34 -0.11; Al(s) 1.69 -1.19 -0.18; Ir(s) -1.01 -1.04 -0.19; Ir(s) 0.81 1.30 -0.16; Ir(s) 0.97 -6.12 -0.12; Al(s) -0.77 -3.15 1.14; Al(s) -1.68 -5.80 0.16; Ir(s) 2.61 -3.60 -0.07"}}, "doubts": ["Some of these results are doubtful; see the notes after them."], "notes_on_the_results": {"doubts": ["On a rigid slab the saddle has no imaginary mode, so its lowest one is left out of the rates.", "The top moves an atom of the slab by 1.38 Å, so it doesn't simply lie on the face as that was cut."]}, "run_times": ["a search for a fragment's poses with the learned potential PET-MAD (83 atoms): 468 s on 16 vCPUs (AMD EPYC).", "a search for a step's saddles with the learned potential PET-MAD (83 atoms): 1,072 s on 16 vCPUs (AMD EPYC).", "rev-vdW-DF2 search for a saddle and its ends in our DFT code, with the learned potential PET-MAD choosing the steps, 2 runs (83 atoms): 275 to 363 s each on 16 vCPUs (AMD EPYC).", "rev-vdW-DF2 relaxation of a slab in our DFT code (64 atoms): 18 s on 16 vCPUs (AMD EPYC).", "rev-vdW-DF2 single point on a slab in our DFT code, with a search for lower electronic states, 3 runs (64 to 83 atoms): 13 to 305 s each on 16 vCPUs (AMD EPYC).", "r²SCAN+rVV10 single point on a slab in our DFT code, with a search for lower electronic states, 2 runs (64 to 83 atoms): 79 to 85 s each on 16 vCPUs (AMD EPYC).", "optB88-vdW single point on a slab in our DFT code, with a search for lower electronic states, 2 runs (64 to 83 atoms): 30 to 138 s each on 16 vCPUs (AMD EPYC, Intel Xeon).", "RPBE single point on a slab in our DFT code, with a search for lower electronic states, 2 runs (64 to 83 atoms): 19 to 33 s each on 16 vCPUs (AMD EPYC).", "searches for saddles and their ends with a learned potential, and not DFT (83 atoms): 22 s on one shared H100.", "rev-vdW-DF2 force constants of an adsorbate by finite differences in our DFT code, 4 runs (83 atoms): 288 to 650 s each on 16 vCPUs (AMD EPYC)."]}